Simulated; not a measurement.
{"formula": "BaScGe", "space_group": "P4/nmm", "property": "magnetic moments under pressure", "method": {"name": "r²SCAN, from cells of slightly less and more volume with the shape and atoms relaxed, at 0 K", "program": "dft", "known_error": "In our tests of r²SCAN on three strongly magnetic metals, the net moment's fall with pressure was within 12% of the measured one in two of them, but three times too small in YFe₂, and in 29 crystals whose d ln m/d ln V was 1 or more, another meta-GGA found no magnetic order in half, and typically differed by a factor of two in the rest."}, "notes": ["The remaining notes are on the crystal's structure and ground state.", "r²SCAN can give a metal moments that are too large, or that the real one lacks, and can choose the wrong order."], "structure": {"origin_choice": 2, "cell": {"a": 4.827, "c": 7.65}, "sites": [["Ba", "2c", 0.25, 0.25, 0.3575], ["Sc", "2a", 0.75, 0.25, 0], ["Ge", "2c", 0.25, 0.25, 0.8151]], "relaxed_in": "r²SCAN", "starting_structure": "a calculated one from the Alexandria database"}, "values": {"log_moment_slope_with_log_volume": 1.05, "hydrostatic_bulk_modulus_GPa": 37.9}, "ground_state": {"method": "r²SCAN", "program": "dft", "energy_above_hull_meV_per_atom": 40, "magnetic_order": "ferromagnetic"}, "notes_on_the_results": {"notes": ["With 2% less and more volume (steps of 0.02 in ln V), and the shape and atoms relaxed, in the same magnetic order, the pressure changes by +0.80 and −0.71 GPa, which is a bulk modulus of 37.9 GPa. Each 1% of volume changes a by 0.26% and c by 0.48%.", "The integral of the spin density's size, which is 0.34 μB per atom, changes by −2.28% when squeezed and by +1.92% when stretched, so d ln m/d ln V is 1.05. The net moment changes by −0.021 and +0.018 μB per formula unit."]}, "run_times": {"this_property": ["r²SCAN relaxation in a fixed cell, 5 runs (6 atoms, 500 k-points, spin-polarised): from 9 s (2 steps) to 52 s (4 steps) on 16 vCPUs, summing to 2.4 min."]}}